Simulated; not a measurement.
{"formula": "Zr5Cu4Al", "space_group": "P4/mmm", "property": "electric field gradients and quadrupole couplings", "method": {"name": "r²SCAN", "program": "dft", "known_error": "In our tests on 74 crystals, none a known magnet or with a U, 83 quadrupole couplings lay typically 10% from the measured ones, but small ones can be far off, and in four salts with nearly degenerate d orbitals Fe's Mössbauer splittings were mostly 1.6 to 3 times too large."}, "notes": ["The gradients are for atoms at rest. Vzz is the tensor's principal value of largest size. A coupling is the size of eQVzz/h, for the isotope's tabulated quadrupole moment Q (Stone, IAEA, INDC(NDS)-0833, 2021). A site's number counts its element's sites in the structure's order.", "The gradients are those of the magnetic state, whose order, uneven filling of the orbitals or slight distortion can give a site a gradient or an asymmetry that the structure's symmetry forbids. Where it makes a site's atoms differ, the largest is given. An NQR line leaves out the hyperfine field of that order, which would split it.", "The remaining notes are on the crystal's structure and ground state.", "r²SCAN can give a metal moments that are too large, or that the real one lacks, and can choose the wrong order."], "caution": "Some of these results are doubtful; see the notes after them.", "values": {"sites": {"Zr1": {"Vzz_1e21_V_per_m2": -1.23, "asymmetry": 0.0, "isotope": "91Zr", "quadrupole_coupling_size_MHz": 5.23, "highest_NQR_line_MHz": 1.57}, "Zr2": {"Vzz_1e21_V_per_m2": 0.33, "asymmetry": 0.0, "isotope": "91Zr", "quadrupole_coupling_size_MHz": 1.39, "highest_NQR_line_MHz": 0.417}, "Zr3": {"Vzz_1e21_V_per_m2": 0.71, "asymmetry": 0.0, "isotope": "91Zr", "quadrupole_coupling_size_MHz": 3.0, "highest_NQR_line_MHz": 0.901}, "Cu1": {"Vzz_1e21_V_per_m2": -0.34, "asymmetry": 0.0, "Vzz_axis": "along c", "isotope": "63Cu", "quadrupole_coupling_size_MHz": 1.82, "highest_NQR_line_MHz": 0.91}, "Cu2": {"Vzz_1e21_V_per_m2": -0.09, "asymmetry": 0.0, "Vzz_axis": "along c", "isotope": "63Cu", "quadrupole_coupling_size_MHz": 0.484, "highest_NQR_line_MHz": 0.242}, "Al": {"Vzz_1e21_V_per_m2": -2.34, "asymmetry": 0.0, "isotope": "27Al", "quadrupole_coupling_size_MHz": 8.28, "highest_NQR_line_MHz": 2.49}}}, "structure": {"cell": {"a": 3.206, "c": 17.232}, "sites": [["Zr", "1a", 0, 0, 0], ["Zr", "2g", 0, 0, 0.1937], ["Zr", "2g", 0, 0, 0.3891], ["Cu", "2h", 0.5, 0.5, 0.0985], ["Cu", "2h", 0.5, 0.5, 0.2875], ["Al", "1d", 0.5, 0.5, 0.5]], "relaxed_in": "r²SCAN", "starting_structure": "a calculated one from the Alexandria database"}, "ground_state": {"method": "r²SCAN", "program": "dft", "energy_above_hull_meV_per_atom": 63, "magnetic_order": "ferromagnetic", "kind_of_order_is_decided_in_this_method": false}, "notes_on_the_results": {"notes": ["At Cu2, a coarser mesh of k-points changes the gradient by 22%.", "By Löwdin's projections, Cu1's d orbitals hold 9.65 electrons, and dxy + dx²−y² − (dxz + dyz)/2 − dz² is 0.00, with z along the axis of Vzz; Cu2's d orbitals hold 9.66 electrons, and dxy + dx²−y² − (dxz + dyz)/2 − dz² is −0.01, with z along the axis of Vzz. These counts move charge from anions to cations, so they compare only between sites with like neighbours, and to about 0.03 electron. A positive imbalance makes Vzz more positive, but uneven p orbitals, which aren't counted, often outweigh it.", "At Zr1, Zr2, Zr3 and Al, a coarser mesh of k-points may change the gradient by up to a quarter, or by 0.04 × 10²¹ V/m² where it is small.", "The remaining notes are on the crystal's structure and ground state.", "The magnetic order is undecided, since the lowest states are too close to rank with confidence."]}, "run_times": {"this_property": ["r²SCAN single point with electric field gradients, 2 runs (10 atoms, spin-polarised): 37 s (1,176 k-points) and 1.9 min (2,352 k-points) on 16 vCPUs (AMD EPYC).", "r²SCAN single point (10 atoms, 484 k-points, spin-polarised): 1.7 min on 4 vCPUs (AMD EPYC).", "Together these used 47 vCPU-minutes."]}}